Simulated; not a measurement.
{"formula": "Li2CrO4", "space_group": "R-3", "property": "Seebeck coefficient against doping and temperature", "of": {"carriers": "electrons"}, "method": {"name": "Boltzmann equation at a constant relaxation time, on HSE06's bands with spin–orbit coupling, as our own script fitted them to its levels and r²SCAN's", "program": "The DFT code and BoltzTraP2 26.3.1", "known_error": "In our only tests with gaps over 1 eV in r²SCAN, on three oxides and TiCoSb, whose gaps reach 2.2 eV, it fell short of all 14 measured coefficients, typically by a third."}, "notes": ["BoltzTraP2 interpolated the bands from 19 k-points that symmetry leaves distinct, and misses further points near the edges by about 3 meV.", "Each mass is that of one parabolic band with as many electrons and the same conductivity or Seebeck coefficient.", "The values without an axis are for grains of all orientations side by side.", "While one sign of carrier conducts, the coefficient depends on how the relaxation time changes with energy, and not on its length. The second set of values has scattering in proportion to the density of states, which in doped crystals missed measurements by more, nearly always falling short, and sometimes had the wrong sign.", "Doping only moves the Fermi level in the static crystal's bands, which is crude at 10²¹ per cm³. Phonon drag and polarons are left out, and whether the crystal can be so doped or so heated isn't calculated.", "The remaining notes are on the crystal's structure and ground state.", "In a chromate or an alkali metal's vanadate, the gap in r²SCAN can be too wide, as four were by 15 to 23% in our tests."], "caution": "Some of these results are doubtful; see the notes after them.", "structure": {"cell": {"a": 13.947, "c": 9.311}, "sites": [["Li", "18f", 0.0164, 0.2086, 0.0853], ["Li", "18f", 0.0183, 0.2127, 0.4173], ["Cr", "18f", 0.0135, 0.2104, 0.7503], ["O", "18f", 0.0044, 0.3231, 0.751], ["O", "18f", 0.0767, 0.2056, 0.8963], ["O", "18f", 0.0806, 0.2088, 0.6062], ["O", "18f", 0.1035, 0.216, 0.2516]], "relaxed_in": "r²SCAN", "starting_structure": "a measured one from the Crystallography Open Database"}, "values": {"net_doping_per_cm3": [1e+18, 1e+19, 1e+20, 1e+21], "seebeck_coefficient_microvolt_per_K": {"300 K": [-815, -616, -418, -220], "600 K": [-862, -664, -465, -266], "900 K": [-886, -687, -489, -290]}, "seebeck_coefficient_with_scattering_by_density_of_states_microvolt_per_K": {"300 K": [-805, -607, -409, -217], "600 K": [-864, -666, -467, -269], "900 K": [-887, -688, -490, -291]}, "seebeck_coefficient_by_axis_microvolt_per_K": {"a": {"300 K": [-813, -614, -416, -219], "600 K": [-859, -661, -462, -263], "900 K": [-883, -685, -486, -287]}, "c": {"300 K": [-820, -622, -423, -224], "600 K": [-868, -670, -471, -272], "900 K": [-891, -692, -494, -294]}}, "conductivity_over_relaxation_time_1e18_per_ohm_m_s": {"300 K": [0.00081, 0.0081, 0.08, 0.74], "600 K": [0.00049, 0.0049, 0.049, 0.47], "900 K": [0.00036, 0.0036, 0.036, 0.35]}, "conductivity_over_relaxation_time_by_axis_1e18_per_ohm_m_s": {"a": {"300 K": [0.00084, 0.0084, 0.083, 0.76], "600 K": [0.0005, 0.005, 0.05, 0.48], "900 K": [0.00036, 0.0036, 0.036, 0.35]}, "c": {"300 K": [0.00075, 0.0075, 0.074, 0.69], "600 K": [0.00048, 0.0048, 0.047, 0.46], "900 K": [0.00036, 0.0036, 0.036, 0.35]}}, "fermi_level_above_the_conduction_band_bottom_eV": {"300 K": [-0.21, -0.15, -0.09, -0.02], "600 K": [-0.45, -0.33, -0.21, -0.09], "900 K": [-0.71, -0.53, -0.35, -0.17]}, "conductivity_mass_in_electron_masses": {"300 K": [35, 35, 35, 38], "600 K": [57, 57, 57, 60], "900 K": [78, 78, 78, 81]}, "seebeck_mass_in_electron_masses": {"300 K": [12, 12, 12, 11], "600 K": [8.7, 8.7, 8.6, 8.3], "900 K": [7.0, 7.0, 6.9, 6.7]}, "highest_power_factor_over_relaxation_time_1e10_W_per_m_K2_s": {"300 K": 3.6, "600 K": 3.3, "900 K": 2.9}, "doping_at_that_power_factor_per_cm3": {"300 K": 1e+21, "600 K": 1e+21, "900 K": 1e+21}, "seebeck_coefficient_at_that_power_factor_microvolt_per_K": {"300 K": -220, "600 K": -266, "900 K": -290}, "gap_of_these_bands_eV": 4.4}, "ground_state": {"method": "r²SCAN", "program": "dft", "energy_above_hull_meV_per_atom": 0, "magnetic_order": "none"}, "notes_on_the_results": {"notes": ["The electrons are so heavy that they may hop rather than move in bands, which the calculation assumes.", "The bands are r²SCAN's, corrected by a fit to HSE06's own levels at 21 k-points. Near the edges the fit misses a point that is left out of it by about 4 meV, on average.", "The bands have a gap of 4.40 eV, against a gap of 3.23 eV in r²SCAN with spin–orbit coupling.", "Within 0.3 eV of their bottom, the conduction bands have minima at the zone-boundary point k = (0.5, 0, 0.5) (one valley), at a point near k = (0.98, 0.02, 0.02) (2 valleys, 0.02 eV higher), at the zone-boundary point k = (0.5, 0.5, 0) (3 valleys, 0.03 eV higher), at Γ (one valley, 0.10 eV higher) and further off at other points. Here k is in the reciprocal axes of the conventional cell. Valleys with a barrier of under 15 meV between them count as one.", "The highest power factor is sought among the dopings of 10¹⁷ to 10²¹ per cm³ that give the coefficient the carriers' own sign, and leave the Fermi level within 0.5 eV of the gap. At 300, 600 and 900 K it is still rising at one of those limits."]}, "run_times": {"this_property": ["r²SCAN+SOC single point with band energies, 3 runs (42 atoms, 3×3×3 k-mesh): from 9 s (bands at 4 k-points) to 41 s (bands at 32 k-points) on 16 vCPUs, summing to 78 s.", "Gaussian-process model of a hybrid's correction to the bands, 2 runs: 1 to 2 s each on 4 vCPUs (AMD EPYC).", "HSE06+SOC single point with band energies, 3 runs (42 atoms, 2×2×2 k-mesh, light settings): from 84 s to 95 s (both of those: bands at 6 k-points) on 32 vCPUs (AMD EPYC), summing to 4.5 min.", "BoltzTraP2, band interpolation and Boltzmann transport (42 atoms, 33 bands, 19 irreducible k-points): 7 s on 4 vCPUs (AMD EPYC).", "BoltzTraP2, band interpolation and search for valleys (42 atoms, 33 bands, 19 irreducible k-points): 3 s on 4 vCPUs (AMD EPYC).", "Together these used 2.7 vCPU-hours."]}}